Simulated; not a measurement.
{"formula": "AuAsSe", "space_group": "Pca2_1", "property": "refractive index and optical absorption", "method": {"name": "r²SCAN+rVV10 by independent particles, moved to HSE06's gap, without excitons, local fields, phonons or spin–orbit coupling", "program": "dft", "known_error": "In our tests on 54 crystals with direct gaps over 1.2 eV, it missed the refractive index measured below the gap by 3% on average, while Abbe numbers were about a quarter too high, and absorption near the edge was often only half the measured."}, "notes": ["Local fields would lower the index and the absorption most for light polarised perpendicular to its layers. In our tests on four layered semiconductors, that index less the one within the layers was 0.2 to 0.6 too high, so a large birefringence may be half the real one, and a small one many times too small or of the wrong sign. If p, d or f levels of Au form a band edge, spin–orbit coupling mixes them, which can brighten a weak or forbidden transition, though not one that parity forbids, and can shrink the spread between polarisations.", "Coordinates of k are in the reciprocal axes of the conventional cell.", "The remaining notes are on the crystal's structure and ground state.", "The crystal lies 16 meV per atom above another structure of this formula, one from our own calculations in space group Pbca."], "caution": "Some of these results are doubtful; see the notes after them.", "values": {"refractive_index_at_long_wavelengths": 3.99, "electronic_permittivity": 15.9, "refractive_index_at_589_nm": 5.12, "refractive_index_at_589_nm_by_polarisation": {"along a": 3.33, "along b": 5.71, "along c": 5.94}, "birefringence_at_long_wavelengths": 1.071, "birefringence_at_589_nm": 2.611, "abbe_number": null, "onset_of_direct_absorption_at_1_per_μm_eV": 1.06, "onset_above_band_gap_eV": 0.34, "onset_of_direct_absorption_at_10_per_μm_eV": 1.56, "direct_absorption_at_589_nm_per_μm": 50, "efficiency_of_an_ideal_solar_cell_0.5_μm_thick_by_direct_absorption_percent": 18.0}, "structure": {"cell": {"a": 8.079, "b": 5.978, "c": 5.791}, "sites": [["Au", "4a", 0.0025, 0.2413, 0], ["As", "4a", 0.1003, 0.1348, 0.3932], ["Se", "4a", 0.0964, 0.6386, 0.1003]], "relaxed_in": "r²SCAN+rVV10", "starting_structure": "a calculated one from the Open Quantum Materials Database"}, "ground_state": {"method": "r²SCAN+rVV10", "program": "dft", "energy_above_hull_meV_per_atom": 16, "magnetic_order": "none"}, "notes_on_the_results": {"notes": ["Every transition is moved up by 0.27 eV, which makes the least direct gap 1.03 eV, as in HSE06. The band gap in HSE06 is 0.72 eV, and without phonons nothing is absorbed between the two.", "The transition across r²SCAN+rVV10's least direct gap, at a point near k = (0, 0.39, 0.29), is weak: its Kane energy 2|p|²/m is 0.54 eV, as a mean over polarisations (0.00 along a, 1.2 along b and 0.39 along c). The first transition at that point whose mean Kane energy is 1 eV or more lies 0.88 eV higher.", "Some polarisation reaches 1 per μm at 1.04 eV, and at 1.16 eV all of them do, a spread of 0.13 eV. By axis, it is first reached at 1.16 eV along a, 1.04 eV along b and 1.08 eV along c.", "Up to 8 eV, the mean ε₂, smoothed by 0.1 eV, has a peak of 25 at 2.2 eV.", "Light of 589 nm lies above the direct gap, so the index there is the real part of a complex one, which we haven't tested and which can change fast with the wavelength. The mean index doesn't rise from 656 nm to 486, where it is 5.37 and 3.32, so it has no Abbe number.", "Sunlight (AM1.5G) offers 59.8 mA/cm² above the band gap of 0.72 eV, of which a film 500 nm thick on a mirror, with no reflection at its front, absorbs 45.1 by direct transitions. With only the radiative loss of a perfect absorber with that gap, a film's efficiency would be 18.0%.", "Spin–orbit coupling, which is left out, narrows the least direct gap by 0.07 eV, and may move the onsets by as much.", "The onsets share the error of HSE06's gap. In our tests on 27 semiconductors to which it gave under 1 eV, HSE06 missed the measured gap by 0.2 eV on average.", "The remaining notes are on the crystal's structure and ground state.", "In r²SCAN+rVV10, a gap as narrow as this crystal's is often half the real one, or less."]}, "run_times": {"this_property": ["HSE06 single point with band energies (12 atoms, 64 k-points, bands at 6 k-points): 1.8 min on 16 vCPUs (AMD EPYC).", "r²SCAN+rVV10 single point with independent-particle optics, 2 runs (12 atoms, 120 k-points): 55 s (1 k-point for the optics, 18 empty bands) and 19 min (53 empty bands, k·p interpolation between the k-points) on 4 vCPUs (AMD EPYC).", "Together these used 1.8 vCPU-hours."]}}